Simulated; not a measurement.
{"material": "amorphous Al₇₇P₂₃ oxide", "family": "silicate glasses and oxynitrides", "design": {"base": "Al", "second": "P", "second_percent": 23, "third": null, "third_percent": 0, "fourth": null, "fourth_percent": 0, "nitrogen": 0}, "nominal_atomic_percent": {"Al": 28.21, "O": 63.37, "P": 8.42}, "method": "One cell of this glass, which learned potentials quenched from the melt and DFT then relaxed. One cell's values scatter about the glass's. Springs kept the hot anions from pairing. So fast a quench leaves more disorder than a real glass has, and the composition may really crystallise or unmix. VASP then calculated the cells in r²SCAN+rVV10 at one k-point, without spin. A cell counts as relaxed if no force is over 0.15 eV/Å. A learned potential proposes how the ions follow a strain or a field, and directions in which it slides are pinned. That can leave one cell's modulus a fifth too high. The moduli are Voigt's averages, an upper bound. Neighbours are counted within 1.32 times the cation's usual distance to its three nearest anions, and their means are over the cations. The mean bond length averages each kind of bond's median. The formation energy is from the elements' crystals and molecules, whose runs had their own cutoff and k-meshes, with no correction. The electrons' responses are plain r²SCAN's. The spectrum is of independent electrons on a finer mesh, with the empty bands raised by HSE06's shift. Tauc's line is fitted where α is 30,000 to 200,000 per cm, and no gap is given where it ends well below the cells' lowest transitions. The index is at 633 nm, from ε∞ in a finite field, with that spectrum's dispersion.", "check_against_measurements": {"summary": "Against measurements on dense films and bulk glasses of oxides and oxynitrides, this method's mean error, and its root-mean-square error in a change, were: density 1% low and 5% (45 cases); Young's modulus 18% low and 21% (29 cases); index 1% high and 3% (34 cases); dielectric constant κ 3% low and 37% (76 cases); Tauc gap 13% low and 23% (31 cases, and 1 with no value). Over amorphous materials of all sorts, they were 1% high and 2% for 50 bond lengths, and 1% high and 13% for 53 coordination numbers. No formation energy or thermal conductivity was compared.", "properties": {"density": {"bar": "met", "least_change_taken_as_resolved": "12%"}, "Young's modulus": {"bar": "missed, with an error in a change of 21% (23% among films), against a bar of 11% and 64% for predicting no change", "least_change_taken_as_resolved": "26%"}, "refractive index": {"bar": "missed, with an error in a change of 4.1% among films, against a bar of 3.5% and 19% for predicting no change", "least_change_taken_as_resolved": "7%"}, "dielectric constant κ": {"bar": "missed, with an error in a change of 37% (45% among films), against a bar of 15% and 90% for predicting no change", "least_change_taken_as_resolved": "57%"}, "Tauc gap": {"bar": "missed, with an error in a change of 23%, against a bar of 9% and 39% for predicting no change", "least_change_taken_as_resolved": "26%"}, "mean bond length": {"bar": "missed, with an error in a change of 2.7% among films, against a bar of 2% and 22% for predicting no change", "least_change_taken_as_resolved": "4%"}, "mean coordination number": {"bar": "missed, with an error in a change of 13% (15% among films), against a bar of 10% and 69% for predicting no change", "least_change_taken_as_resolved": "17%"}}}, "atoms_in_the_cell": {"Al": 28, "O": 62, "P": 8}, "density_g_per_cm3": 2.925, "youngs_modulus_gpa": 105.623, "mean_coordination": 4.389, "mean_bond_length_angstrom": 1.745, "formation_energy_ev_per_atom": -3.009, "static_dielectric_constant": 6.742, "refractive_index": 1.608, "tauc_gap_ev": 6.296, "bulk_modulus_gpa": 83.641, "shear_modulus_gpa": 40.954, "electronic_dielectric_constant": 2.552, "hse06_gap_between_levels_at_gamma_ev": 5.712, "failures": [], "structure_from_the_learned_potential": {"cubic_cell_side_angstrom": 10.409, "positions_angstrom": {"Al": [[6.286, 4.821, 8.485], [3.256, 1.136, 2.927], [7.736, 10.113, 6.219], [0.091, 2.826, 5.003], [6.475, 5.435, 4.241], [9.165, 7.563, 0.131], [9.295, 2.667, 10.057], [0.264, 5.068, 0.769], [9.118, 6.843, 5.895], [5.259, 5.054, 1.064], [10.04, 1.507, 7.065], [10.083, 7.347, 3.047], [2.227, 3.891, 3.205], [9.198, 8.84, 8.019], [5.219, 7.299, 8.864], [6.024, 1.62, 1.028], [4.217, 3.115, 9.565], [6.466, 1.789, 8.613], [5.584, 0.297, 3.863], [1.652, 8.487, 9.617], [5.205, 10.017, 6.806], [3.533, 0.604, 9.029], [0.21, 1.413, 2.389], [2.708, 0.827, 5.816], [4.222, 6.66, 3.455], [1.479, 5.837, 4.837], [6.27, 7.324, 6.242], [1.219, 1.374, 9.796]], "O": [[4.874, 0.877, 2.207], [5.561, 5.694, 2.656], [3.671, 2.525, 5.832], [1.668, 1.99, 3.175], [7.97, 8.255, 6.65], [3.701, 0.361, 7.307], [2.265, 10.234, 2.142], [7.66, 2.224, 9.77], [1.429, 5.996, 10.053], [3.492, 7.099, 9.354], [7.849, 4.486, 3.394], [5.919, 5.721, 9.982], [0.134, 1.762, 0.696], [2.737, 2.158, 9.449], [7.562, 6.183, 5.423], [8.724, 6.446, 9.257], [1.317, 4.22, 1.778], [5.142, 3.305, 0.701], [8.751, 8.34, 3.56], [7.787, 8.209, 0.974], [5.058, 1.22, 9.659], [3.575, 5.661, 1.0], [9.039, 3.888, 1.218], [3.758, 0.332, 4.424], [10.37, 8.108, 6.667], [7.333, 2.347, 2.121], [2.039, 8.439, 7.93], [7.078, 10.115, 3.013], [5.858, 6.187, 7.567], [3.378, 4.632, 9.172], [9.92, 6.599, 1.434], [5.595, 8.529, 10.13], [2.092, 7.004, 5.951], [10.225, 6.395, 4.511], [9.175, 0.025, 7.303], [1.866, 9.523, 5.728], [5.507, 3.27, 8.31], [1.213, 4.109, 4.725], [7.798, 9.038, 9.125], [5.361, 4.285, 5.067], [6.911, 0.109, 0.537], [2.09, 10.237, 9.687], [10.267, 8.526, 9.515], [1.068, 1.571, 5.959], [3.861, 3.041, 3.42], [1.191, 8.204, 3.167], [2.011, 8.144, 0.877], [6.587, 0.613, 7.35], [9.561, 2.626, 3.314], [10.004, 4.356, 9.484], [6.11, 9.729, 5.325], [7.942, 4.367, 8.161], [9.244, 2.736, 6.161], [9.599, 10.394, 2.503], [3.662, 8.202, 2.768], [2.796, 5.639, 3.678], [5.317, 6.927, 4.785], [9.831, 5.654, 7.176], [8.726, 0.106, 4.805], [5.834, 1.937, 4.57], [10.366, 1.892, 8.728], [5.25, 8.423, 7.423]], "P": [[2.314, 8.703, 2.247], [8.498, 9.861, 3.443], [4.707, 2.946, 4.796], [2.949, 5.817, 10.019], [9.159, 5.211, 8.456], [1.526, 8.303, 6.529], [8.36, 3.368, 2.535], [6.976, 9.123, 0.014]]}}, "structure_relaxed_by_dft": {"cubic_cell_side_angstrom": 10.424, "positions_angstrom": {"Al": [[6.298, 4.828, 8.495], [3.257, 1.123, 2.938], [7.749, 10.129, 6.232], [0.078, 2.833, 5.011], [6.488, 5.441, 4.249], [9.178, 7.567, 0.132], [9.316, 2.675, 10.066], [0.272, 5.078, 0.769], [9.134, 6.855, 5.907], [5.27, 5.059, 1.07], [10.056, 1.521, 7.077], [10.089, 7.347, 3.049], [2.231, 3.89, 3.207], [9.205, 8.862, 8.035], [5.231, 7.31, 8.874], [6.029, 1.621, 1.038], [4.229, 3.119, 9.581], [6.486, 1.793, 8.623], [5.594, 0.29, 3.87], [1.643, 8.503, 9.628], [5.209, 10.033, 6.813], [3.548, 0.595, 9.052], [0.206, 1.416, 2.391], [2.709, 0.837, 5.835], [4.233, 6.667, 3.465], [1.482, 5.838, 4.835], [6.279, 7.337, 6.25], [1.225, 1.381, 9.815]], "O": [[4.878, 0.88, 2.22], [5.569, 5.701, 2.664], [3.69, 2.528, 5.845], [1.673, 1.991, 3.165], [7.979, 8.27, 6.668], [3.705, 0.363, 7.325], [2.271, 10.235, 2.157], [7.686, 2.217, 9.774], [1.441, 6.004, 10.071], [3.509, 7.099, 9.363], [7.852, 4.486, 3.385], [5.926, 5.723, 9.996], [0.132, 1.766, 0.696], [2.756, 2.15, 9.487], [7.578, 6.201, 5.423], [8.731, 6.462, 9.268], [1.323, 4.231, 1.781], [5.153, 3.307, 0.705], [8.767, 8.357, 3.551], [7.8, 8.229, 0.962], [5.075, 1.224, 9.671], [3.587, 5.669, 0.996], [9.055, 3.89, 1.221], [3.759, 0.332, 4.444], [10.373, 8.128, 6.67], [7.348, 2.344, 2.12], [2.024, 8.413, 7.944], [7.087, 10.122, 3.022], [5.883, 6.201, 7.579], [3.374, 4.628, 9.191], [9.932, 6.604, 1.432], [5.611, 8.538, 10.141], [2.075, 7.032, 5.933], [10.24, 6.404, 4.52], [9.196, 0.033, 7.314], [1.858, 9.551, 5.765], [5.522, 3.276, 8.33], [1.201, 4.114, 4.716], [7.803, 9.077, 9.134], [5.381, 4.279, 5.069], [6.906, 0.105, 0.548], [2.085, 10.251, 9.682], [10.273, 8.533, 9.529], [1.071, 1.585, 5.968], [3.862, 3.041, 3.436], [1.182, 8.207, 3.143], [2.041, 8.161, 0.862], [6.593, 0.617, 7.357], [9.569, 2.631, 3.319], [10.013, 4.375, 9.499], [6.123, 9.743, 5.335], [7.952, 4.384, 8.176], [9.247, 2.74, 6.17], [9.594, 0.003, 2.502], [3.656, 8.202, 2.778], [2.811, 5.636, 3.69], [5.319, 6.931, 4.8], [9.841, 5.67, 7.195], [8.736, 0.093, 4.813], [5.838, 1.931, 4.573], [10.399, 1.917, 8.737], [5.26, 8.44, 7.438]], "P": [[2.317, 8.705, 2.242], [8.508, 9.874, 3.445], [4.718, 2.946, 4.8], [2.96, 5.823, 10.03], [9.166, 5.227, 8.472], [1.515, 8.317, 6.54], [8.37, 3.367, 2.534], [6.986, 9.145, 0.008]]}}, "run_times": ["melt and quench on the learned potential PET-MAD-S 1.6 (with VASP's single points, to correct its pressure), 6 runs (98 to 104 atoms): 4,695 to 9,529 s each on 4 vCPUs (AMD EPYC, Intel Xeon).", "r²SCAN+rVV10 relaxation in VASP, 6 runs (98 to 104 atoms): 213 to 396 s each on 16 vCPUs (AMD EPYC, Intel Xeon).", "r²SCAN response to a field in VASP, 4 runs (98 to 104 atoms): 387 to 1,042 s each on 16 vCPUs (AMD EPYC, Intel Xeon).", "r²SCAN+rVV10 force constants in VASP, 4 runs (98 to 104 atoms): 356 to 687 s each on 16 vCPUs (AMD EPYC, Intel Xeon).", "r²SCAN+rVV10 elastic constants in VASP, 6 runs (98 to 104 atoms): 624 to 1,687 s each on 16 vCPUs (AMD EPYC).", "HSE06 levels in VASP, 4 runs (98 to 104 atoms): 80 to 176 s each on 16 vCPUs (AMD EPYC, Intel Xeon).", "r²SCAN optical spectrum in VASP, 4 runs (98 to 104 atoms): 357 to 728 s each on 16 vCPUs (AMD EPYC, Intel Xeon)."]}